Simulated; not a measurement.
{"material": "A monolayer of NbOBr₂, of NbOI₂'s type, at −4% biaxial strain", "method": "Plane-wave PAW DFT in VASP, with static nuclei and a dipole correction, for a free-standing layer. It's relaxed in r²SCAN+rVV10 at 700 eV and 8×6 k-points, and everything is relaxed again in each of r²SCAN, PBEsol and LDA. The strain is from each method's own relaxed lattice (positive is tensile), and is held. No larger cell was tried, so an antipolar or other form could lie lower. HSE06 gives single points on the r²SCAN+rVV10 structures, at 450 eV and 6×4 k-points. Levels are generalised Kohn–Sham ones, on the mesh and the lines of symmetry, or for HSE06 on its mesh and at the main method's edges and valleys. Spin–orbit coupling is left out unless it's named, and starts with spin were tried in r²SCAN+rVV10. The layer's type of structure is assumed, and it may never have been made in that form. The polar form is tested by shaking it and relaxing it again without symmetry, in one cell. A reversal is the same in every cell, on the polar form's lattice. Its path is a climbing-image elastic band without symmetry, by way of the lowest of several forms that lie midway between the polarities. Any other of those that lies under that band's top gets a band too, and the lowest top, to within 1%, is the barrier. It's tested for a lower way beside it, by its curvatures or, if it's a midway form, by a shake. HSE06's barrier is only the highest of its energies at the summits and wells of r²SCAN+rVV10's path, and not its own saddle's. Real layers switch by nuclei and moving walls, so the barrier gives no coercive field or Curie temperature. The FFT grids are set by hand, so that compared runs share them, and VASP warns wherever one is under its accurate size.", "definitions": "The layer has metal–oxygen chains along x, which halogens bridge along y, in a rectangular cell of 8 atoms. Its polar shift is the metals' along x, from midway between their oxygens. The pairing is the difference between the long and short metal–metal distances along y. The polarisation is the dipole per area, from Berry phases on the straight way from no shift, and the effective charge is a metal's share of that dipole over the shift.", "known_errors": ["Against measurements, r²SCAN+rVV10's mean absolute error, as a share of their mean, is 0.4% for lattice constants (16 values; 8% in changes between like cases, with 15 of 16 the right way; mark met); 21% for polar displacements in the types of NbOI₂ and CuInP₂S₆ (8 values, mostly too low; 33% in changes between like cases, with 5 of 5 the right way; mark missed); 5% for the metals' pairing in NbOI₂'s type (3 values, mostly too high; 16% in changes between like cases, with 3 of 3 the right way; mark met); and it's right on whether one cell is polar, antipolar or centred for 17 of 17 compounds (mark met). The marks are our own, and were set beforehand. Nearly all those measurements are of bulk crystals, and some at room temperature. They don't include the lattices of SnS, SnSe, GeS or GeSe, on which the methods differ far more.", "Polarisations and barriers weren't checked against measurements. In an early sample of these monolayers, r²SCAN+rVV10's barriers differ from the RPA's by 4.6% (4 cases, mostly above, and 8% at worst). A barrier depends steeply on the lattice. Repeats with other shakes and four times the search found no lower form, and moved the relaxed barriers by up to 0.2 meV a cell in SnS, GeSe and In₂Se₃, and 2.5 meV (0.9%) in CuInP₂S₆.", "In an early sample, Quantum ESPRESSO differs from VASP by 0.1% (2 cases, mostly below, and 0.8% at worst) in the polarisation, and 3.0% (2 cases, and 47% at worst) in the barrier. Each such percentage is the sum of the differences' sizes over the sum of the values'. A later case can differ by more than the sample's worst.", "Band edges and gaps weren't checked against measurements. These methods' gaps, HSE06's included, are usually under a free layer's quasiparticle gap."], "verdict": {"r²SCAN+rVV10": "It has no polar well along x. When shaken it falls by 9.5 meV a cell, to a form whose shift is 0.00 Å in size. So no barrier is given.", "r²SCAN": "It has no polar well along x. When shaken it falls by 6.8 meV a cell, to a form whose shift is 0.00 Å in size. So no barrier is given.", "PBEsol": "It has no polar well along x. When shaken it falls by 16.2 meV a cell, to a form whose shift is 0.00 Å in size. So no barrier is given.", "LDA": "It has no polar well along x. When shaken it falls by 29.2 meV a cell, to a form whose shift is 0.00 Å in size. So no barrier is given.", "methods_agree_on_whether_it_has_a_stable_polar_form": "yes"}, "form_relaxed_from_a_polar_start": {"r²SCAN+rVV10": {"lattice_A": [3.714, 6.719], "thickness_A": 4.25, "polar_shift_A": 0.0, "pairing_A": 0.87}, "r²SCAN": {"lattice_A": [3.73, 6.752], "thickness_A": 4.25, "polar_shift_A": 0.0, "pairing_A": 0.888}, "PBEsol": {"lattice_A": [3.709, 6.687], "thickness_A": 4.21, "polar_shift_A": 0.0, "pairing_A": 0.836}, "LDA": {"lattice_A": [3.661, 6.627], "thickness_A": 4.19, "polar_shift_A": 0.0, "pairing_A": 0.808}, "r²SCAN+rVV10_bonds_A": ["Nb: 2 O at 1.87, 2 Br at 2.58, 2 Br at 2.68"], "tension_along_x_and_y_N_per_m": {"r²SCAN+rVV10": [-7.35, -3.23], "r²SCAN": [-7.08, -3.25], "PBEsol": [-6.98, -2.89], "LDA": [-7.89, -2.84]}, "gap_eV": {"r²SCAN+rVV10": 1.134, "r²SCAN": 1.147, "PBEsol": 0.688, "PBEsol with spin–orbit coupling": 0.684, "LDA": 0.627, "HSE06": 1.87}, "valence_and_conduction_edges_against_the_vacuum_above_eV": {"r²SCAN+rVV10": [-6.036, -4.902], "r²SCAN": [-6.038, -4.892], "PBEsol": [-5.63, -4.943], "PBEsol with spin–orbit coupling": [-5.622, -4.939], "LDA": [-5.81, -5.183], "HSE06": [-6.469, -4.6]}, "their_places": {"r²SCAN+rVV10": ["S", "Γ"], "PBEsol with spin–orbit coupling": ["S", "Γ"], "HSE06": ["S", "Γ"]}}, "other_forms'_energies_on_that_lattice_meV_per_cell": {"with no polar shift": {"r²SCAN+rVV10": 0.0, "r²SCAN": 0.0, "PBEsol": 0.0, "LDA": 0.0}, "with the cell's two metals shifted opposite ways": {"r²SCAN+rVV10": "relaxes to no shift", "r²SCAN": "relaxes to no shift", "PBEsol": "relaxes to no shift", "LDA": "relaxes to no shift"}}, "r²SCAN+rVV10_structure_relaxed_from_a_polar_start": {"cell_A": [[3.7144, 0.0, 0.0], [0.0, 6.7188, 0.0], [0.0, 0.0, 19.0]], "fractional_positions": {"Nb": "0.0127 0.7824 0.5000; 0.0127 0.2176 0.5000", "O": "0.5127 0.7491 0.5000; 0.5127 0.2509 0.5000", "Br": "0.0127 0.0000 0.6118; 0.0127 0.0000 0.3882; 0.0127 0.5000 0.5995; 0.0127 0.5000 0.4005"}}, "run_times": ["r²SCAN+rVV10 relaxation in VASP, 6 runs (8 atoms): 312 to 2,173 s each on 16 vCPUs (AMD EPYC).", "r²SCAN+rVV10 single point and bands in VASP (8 atoms): 436 s on 32 vCPUs (Intel Xeon).", "r²SCAN+rVV10 relaxation in VASP, 3 runs (8 atoms): 300 to 2,089 s each on 32 vCPUs (AMD EPYC).", "r²SCAN relaxation in VASP, 4 runs (8 atoms): 225 to 1,883 s each on 16 vCPUs (AMD EPYC).", "r²SCAN single point and bands in VASP (8 atoms): 388 s on 32 vCPUs (AMD EPYC).", "r²SCAN relaxation in VASP, 2 runs (8 atoms): 840 to 1,265 s each on 32 vCPUs (AMD EPYC, Intel Xeon).", "PBEsol relaxation in VASP, 5 runs (8 atoms): 175 to 1,144 s each on 16 vCPUs (AMD EPYC).", "PBEsol single point and bands in VASP (8 atoms): 216 s on 32 vCPUs (AMD EPYC).", "PBEsol single point and bands with spin–orbit coupling in VASP (8 atoms): 1,469 s on 32 vCPUs (AMD EPYC).", "LDA relaxation in VASP, 5 runs (8 atoms): 165 to 1,268 s each on 16 vCPUs (AMD EPYC, Intel Xeon).", "LDA single point and bands in VASP (8 atoms): 176 s on 32 vCPUs (AMD EPYC).", "HSE06 single point in VASP (8 atoms): 800 s on 32 vCPUs (Intel Xeon).", "r²SCAN+rVV10 single points with spin in VASP (8 atoms): 2,166 s on 16 vCPUs (AMD EPYC)."]}